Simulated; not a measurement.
{"formula": "BaSrAg2Te2F2", "space_group": "P4mm", "property": "piezoelectric response", "method": {"name": "r²SCAN, from the Berry phases and stresses of strained cells, the Born charges and the vibrations at Γ, at 0 K", "program": "dft", "known_error": "In our tests of r²SCAN on three crystals like wurtzite, d₃₃ was 2 to 20% from the measured one, and a soft crystal's coefficients, or those whose electrons' and atoms' parts largely cancel, can be much further off."}, "notes": ["The coefficients are the independent ones of one domain, in Voigt's notation, with x along a and y in the plane of a and b. e is for a held strain, and d for a free crystal. Both change sign in the inverted crystal.", "The values leave out spin–orbit coupling.", "The remaining notes are on the crystal's structure and ground state.", "r²SCAN puts Cu's and Ag's filled d levels too high, so such a compound's gap is typically 0.6 to 1.1 eV too narrow, and can close.", "With spin–orbit coupling a gap in r²SCAN is usually too narrow, so it needn't be nearer the real one than the gap without."], "values": {"largest_longitudinal_e_C_per_m2": 0.1, "largest_longitudinal_d_pC_per_N": 4.5, "largest_shear_d_pC_per_N": 6.3, "size_of_hydrostatic_d_pC_per_N": 0.3, "largest_longitudinal_g_mV_m_per_N": 36.2, "largest_thickness_coupling_k2_percent": 0.1, "largest_shear_thickness_coupling_k2_percent": 0.4, "largest_clamped_film_e31f_C_per_m2": 0.15, "largest_harvesting_figure_GPa": 0.19, "e_C_per_m2": {"e15": -0.09, "e31": -0.11, "e33": 0.06}, "d_pC_per_N": {"d15": -4.4, "d31": -2.4, "d33": 4.5}, "elastic_constants_GPa": {"C11": 90.6, "C12": 27.6, "C13": 38.8, "C33": 54.6, "C44": 21.3, "C66": 18.8}}, "structure": {"cell": {"a": 4.439, "c": 9.715}, "sites": [["Ag", "2c", 0.5, 0, 0], ["Ba", "1a", 0, 0, 0.3634], ["Sr", "1b", 0.5, 0.5, 0.6436], ["Te", "1a", 0, 0, 0.8091], ["Te", "1b", 0.5, 0.5, 0.1925], ["F", "2c", 0.5, 0, 0.5159]], "relaxed_in": "r²SCAN", "starting_structure": "a calculated one from the Open Quantum Materials Database"}, "ground_state": {"method": "r²SCAN", "program": "dft", "energy_above_hull_meV_per_atom": 7, "magnetic_order": "none"}, "notes_on_the_results": {"notes": ["The longitudinal e is largest in size along any direction 58° from c, at −0.10 C/m². Of that, 0.00 comes from the electrons with the atoms held, and −0.10 from the atoms' shifts, to which the vibration at 93 cm⁻¹ (58% Te and 27% Sr, by kinetic energy) gives −0.14.", "A plate's most nearly longitudinal thickness vibration has a coupling k² of up to 0.1%, with the plate's normal along (x, y, z) = (0.59, 0.59, 0.54). Along it, the static permittivity with the cell held is 13.4, and the stiffness against stretching is 77 GPa. A shear thickness vibration's k² is up to 0.4%, with the normal along (x, y, z) = (0.35, 0.35, 0.87). Its motion is along (x, y, z) = (−0.55, −0.55, 0.63), with an e of 0.08 C/m² in size and a stiffness at zero field of 14.3 GPa. The static permittivity along that normal is 13.7.", "In a film that its substrate holds in the plane, the transverse coefficient e₃₁,f, which is the charge on its faces for a stretch in the plane, is up to 0.15 C/m² in size, with the film's normal along (x, y, z) = (0.19, 0.00, 0.98). With that normal, e₃₁,f is −0.15 C/m² for a stretch along (x, y, z) = (0.00, 1.00, 0.00), against −0.13 for one across that. Of the −0.15, +0.01 comes from the electrons with the atoms held, and −0.16 from the atoms' shifts, to which the vibration at 111 cm⁻¹ (55% Te, 22% Ag and 17% Sr, by kinetic energy) gives −0.11. The harvesting figure e₃₁,f²/ε is up to 0.19 GPa, with the normal along (x, y, z) = (0.20, 0.00, 0.98), where the film's relative permittivity is 13.9.", "In size, the largest longitudinal d is 4.5 pC/N, along c. The largest voltage coefficient g of a plate with electrodes on its faces, which is d over the free crystal's permittivity, both along its normal, is 36.2 mV m/N, along c. The largest shear coefficient of any cut is 6.3 pC/N in size, with the field along any direction 31° from c, and the shear in a plane that contains the field. The hydrostatic coefficient, which is the polarisation that an equal pressure on all sides gives, is 0.3 pC/N in size. For a field along the polar axis, in whichever sense gives the larger result, the least of the three principal strain coefficients is −2.4 pC/N."]}, "run_times": {"this_property": ["r²SCAN DFPT Γ-point phonons, permittivity and Born charges with their ground state (8 atoms, 72 k-points, 200-point k-mesh for the density and further k-points of its own for the field's response): 34 s on 16 vCPUs (AMD EPYC).", "r²SCAN single point with Berry-phase polarisation, 5 runs (8 atoms, 256 k-points): 22 to 37 s each on 4 vCPUs (Intel Xeon), summing to 2.5 min.", "Together these used 19 vCPU-minutes."]}}